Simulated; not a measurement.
{"formula": "TiOsSi", "space_group": "Ima2", "property": "orbital make-up of the electronic states", "method": {"name": "r²SCAN, with Löwdin's projections of the states", "program": "our DFT code", "known_error": "In our tests on 61 crystals, our DFT code and VASP agreed within 0.05 eV on a centre and 1 point on a share nine times in ten, but another choice of orbitals often changes a share by 10 to 60% of itself, and typically moves a centre by 0.1 eV, or by 0.3 for an early metal's d and 0.7 for a metal's p."}, "notes": ["Our DFT code projects the states on free atoms' orbitals, made orthogonal by Löwdin's method, and our own script averages over energy, so counts and shares are approximate.", "A shell's centre is the mean energy of the middle 80% of its filled states, over all its element's atoms, and its marks are the means around their 10% and 90% points. Its count includes its share of the bonds, so a formally empty shell has one too.", "Energies are from the Fermi level, and states are counted down to −12 eV, or −17 for Ti 3d and Si 3p. A shell may have gaps between its marks, so its centre is a mean and needn't be a level. Weight in a distant band can pull a mark far out, and the centre too.", "Densities of states are of both spins, and are converged to about 5%, except beside narrow peaks and in dips. Those at the Fermi level are averaged over about 0.1 eV, so beside a steep edge they take in its tail.", "The rest of the states lies in shells that aren't named, such as most elements' outer s, or in no orbital, as between the atoms. Most metals' empty p shells aren't projected on, so their neighbours' counts and shares take in part of that weight.", "These states are calculated without spin–orbit coupling, which would split Os 5d."], "caution": "The crystal's structure or ground state is in some doubt; see the notes after the results.", "values": {"filled_shells": {"Ti 3d": {"electrons_per_atom": 2.9, "centre_eV": -2.54, "lower_mark_eV": -5.9, "upper_mark_eV": -0.6}, "Os 5d": {"electrons_per_atom": 7.2, "centre_eV": -3.29, "lower_mark_eV": -6.1, "upper_mark_eV": -1.1}, "Si 3p": {"electrons_per_atom": 3.0, "centre_eV": -4.29, "lower_mark_eV": -6.7, "upper_mark_eV": -1.6}}, "states_at_the_fermi_level_per_eV_per_atom": 0.28, "mean_states_per_eV_per_atom_in_ranges_from_the_fermi_level": {"−1.5 to 0 eV": 0.52, "−0.3 to 0 eV": 0.36, "0 to 0.3 eV": 0.3, "0 to 1.5 eV": 0.74}, "shares_at_the_fermi_level_percent": {"Ti 3d": 46, "Os 5d": 38, "Si 3p": 9, "the rest": 7}, "states_at_the_fermi_level_per_eV_per_atom_of_its_element": {"Ti 3d": 0.39, "Os 5d": 0.32, "Si 3p": 0.072}}, "structure": {"cell": {"a": 7.091, "b": 11.164, "c": 6.471}, "sites": [["Ti", "4b", 0.25, 0.0035, 0], ["Ti", "4b", 0.25, 0.2241, 0.3521], ["Ti", "4b", 0.25, 0.6961, 0.8777], ["Os", "4a", 0, 0, 0.3287], ["Os", "8c", 0.0358, 0.6269, 0.2075], ["Si", "4b", 0.25, 0.0322, 0.5905], ["Si", "8c", 0.0072, 0.6673, 0.579]], "relaxed_in": "r²SCAN", "starting_structure": "a calculated one from the Materials Project"}, "ground_state": {"method": "r²SCAN", "program": "our DFT code", "energy_above_hull_meV_per_atom": 0, "magnetic_order": "none"}, "notes_on_the_results": {"notes": ["Within 1.5 eV of the Fermi level the density of states, per eV and atom and averaged over about 0.1 eV, is highest (1.08) at the upper end of that range. Within 1.5 eV of the Fermi level it is lowest (0.27) at +0.10 eV.", "The remaining notes are on the crystal's structure and ground state.", "Learned potentials relaxed some other structures of this formula and put them higher, and DFT didn't calculate them, so one may still be lower."]}, "run_times": {"this_property": ["Our DFT code, r²SCAN single point with density of states (18 atoms, 7×7×7 k-mesh, 12×12×12 k-mesh for the density of states): 2.1 min on 16 vCPUs (AMD EPYC)."]}}